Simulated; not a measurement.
{"formula": "BaRuIrB2", "space_group": "I-4m2", "property": "orbital make-up of the electronic states", "method": {"name": "r²SCAN, with Löwdin's projections of the states", "program": "our DFT code", "known_error": "In our tests on 61 crystals, our DFT code and VASP agreed within 0.05 eV on a centre and 1 point on a share nine times in ten, but another choice of orbitals often changes a share by 10 to 60% of itself, and typically moves a centre by 0.1 eV, or by 0.3 for an early metal's d and 0.7 for a metal's p."}, "notes": ["Our DFT code projects the states on free atoms' orbitals, made orthogonal by Löwdin's method, and our own script averages over energy, so counts and shares are approximate.", "A shell's centre is the mean energy of the middle 80% of its filled states, over all its element's atoms, and its marks are the means around their 10% and 90% points. Its count includes its share of the bonds, so a formally empty shell has one too.", "Energies are from the Fermi level, and states are counted down to −12 eV, or −17 for Ba 5p and B 2p. A shell may have gaps between its marks, so its centre is a mean and needn't be a level. Weight in a distant band can pull a mark far out, and the centre too.", "Densities of states are of both spins, and are converged to about 5%, except beside narrow peaks and in dips. Those at the Fermi level are averaged over about 0.1 eV, so beside a steep edge they take in its tail.", "The rest of the states lies in shells that aren't named, such as most elements' outer s, or in no orbital, as between the atoms. Most metals' empty p shells aren't projected on, so their neighbours' counts and shares take in part of that weight.", "The empty d shell of Ba is projected on for the shares, and not for the counts.", "The d shell of Ba is wide enough to take in part of the neighbours' states, so its weight at the Fermi level can be too high.", "These states are calculated without spin–orbit coupling, which would split Ba 5p and Ir 5d."], "structure": {"cell": {"a": 4.006, "c": 11.219}, "sites": [["Ba", "2a", 0, 0, 0], ["Ru", "2c", 0, 0.5, 0.25], ["Ir", "2d", 0, 0.5, 0.75], ["B", "4e", 0, 0, 0.3063]], "relaxed_in": "r²SCAN", "starting_structure": "a calculated one from the Open Quantum Materials Database"}, "values": {"filled_shells": {"Ba 5p": {"electrons_per_atom": 6.0, "centre_eV": -13.77, "lower_mark_eV": -14.1, "upper_mark_eV": -13.1}, "Ru 4d": {"electrons_per_atom": 7.4, "centre_eV": -2.8, "lower_mark_eV": -6.2, "upper_mark_eV": -0.8}, "Ir 5d": {"electrons_per_atom": 7.9, "centre_eV": -3.63, "lower_mark_eV": -6.6, "upper_mark_eV": -1.2}, "B 2p": {"electrons_per_atom": 2.5, "centre_eV": -3.83, "lower_mark_eV": -6.5, "upper_mark_eV": -1.5}}, "states_at_the_fermi_level_per_eV_per_atom": 0.52, "mean_states_per_eV_per_atom_in_ranges_from_the_fermi_level": {"−1.5 to 0 eV": 0.45, "−0.3 to 0 eV": 0.45, "0 to 0.3 eV": 0.4, "0 to 1.5 eV": 0.32}, "shares_at_the_fermi_level_percent": {"Ba 5d": 30, "Ru 4d": 27, "B 2p": 23, "Ir 5d": 13, "the rest": 7}, "states_at_the_fermi_level_per_eV_per_atom_of_its_element": {"Ba 5d": 0.79, "Ru 4d": 0.69, "Ir 5d": 0.34, "B 2p": 0.3}}, "ground_state": {"method": "r²SCAN", "program": "our DFT code", "energy_above_hull_meV_per_atom": 0, "magnetic_order": "none"}, "notes_on_the_results": {"notes": ["Within 1.5 eV of the Fermi level the density of states, per eV and atom and averaged over about 0.1 eV, is highest (0.70) at the lower end of that range. Within 1.5 eV of the Fermi level it is lowest (0.16) at −0.55 eV."]}, "run_times": {"this_property": ["Our DFT code, r²SCAN single point with density of states, 2 runs (5 atoms, 10×10×10 k-mesh, 17×17×17 k-mesh for the density of states): 43 to 60 s each on 4 vCPUs (AMD EPYC).", "Of these, the runs added for the analysis of the shells (methods run: r²SCAN) used 2.9 vCPU-minutes.", "Of these, the runs added for the analysis of the Fermi level (methods run: r²SCAN) used 4.0 vCPU-minutes.", "A calculation may also rest on runs that weren't added for it."]}}